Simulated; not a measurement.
{"formula": "PtBi", "space_group": "P6_3/mmc", "property": "orbital make-up of the electronic states", "method": {"name": "r²SCAN, with Löwdin's projections of the states", "program": "our DFT code", "known_error": "In our tests on 61 crystals, our DFT code and VASP agreed within 0.05 eV on a centre and 1 point on a share nine times in ten, but another choice of orbitals often changes a share by 10 to 60% of itself, and typically moves a centre by 0.1 eV, or by 0.3 for an early metal's d and 0.7 for a metal's p."}, "notes": ["Our DFT code projects the states on free atoms' orbitals, made orthogonal by Löwdin's method, and our own script averages over energy, so counts and shares are approximate.", "A shell's centre is the mean energy of the middle 80% of its filled states, over all its element's atoms, and its marks are the means around their 10% and 90% points. Its count includes its share of the bonds, so a formally empty shell has one too.", "Energies are from the Fermi level, and states are counted down to −12 eV, or −17 for Bi 6s and Bi 6p. A shell may have gaps between its marks, so its centre is a mean and needn't be a level. Weight in a distant band can pull a mark far out, and the centre too.", "Densities of states are of both spins, and are converged to about 5%, except beside narrow peaks and in dips. Those at the Fermi level are averaged over about 0.1 eV, so beside a steep edge they take in its tail.", "The rest of the states lies in shells that aren't named, such as most elements' outer s, or in no orbital, as between the atoms. Most metals' empty p shells aren't projected on, so their neighbours' counts and shares take in part of that weight.", "These states are calculated without spin–orbit coupling, which would split Bi 6p and Pt 5d."], "caution": "The crystal's structure or ground state is in some doubt; see the notes after the results.", "values": {"filled_shells": {"Pt 5d": {"electrons_per_atom": 9.1, "centre_eV": -3.37, "lower_mark_eV": -5.3, "upper_mark_eV": -1.6}, "Bi 6s": {"electrons_per_atom": 1.9, "centre_eV": -11.16, "lower_mark_eV": -12.5, "upper_mark_eV": -4.1}, "Bi 6p": {"electrons_per_atom": 3.0, "centre_eV": -3.82, "lower_mark_eV": -6.3, "upper_mark_eV": -0.7}}, "states_at_the_fermi_level_per_eV_per_atom": 0.44, "mean_states_per_eV_per_atom_in_ranges_from_the_fermi_level": {"−1.5 to 0 eV": 0.51, "−0.3 to 0 eV": 0.43, "0 to 0.3 eV": 0.5, "0 to 1.5 eV": 0.44}, "shares_at_the_fermi_level_percent": {"Bi 6p": 51, "Pt 5d": 36, "Bi 6s": 6, "the rest": 7}, "states_at_the_fermi_level_per_eV_per_atom_of_its_element": {"Pt 5d": 0.32, "Bi 6s": 0.05, "Bi 6p": 0.45}}, "structure": {"cell": {"a": 4.38, "c": 5.539}, "sites": [["Pt", "2a", 0, 0, 0], ["Bi", "2c", "1/3", "2/3", 0.25]], "relaxed_in": "r²SCAN", "starting_structure": "a measured one from the Crystallography Open Database"}, "ground_state": {"method": "r²SCAN", "program": "our DFT code", "energy_above_hull_meV_per_atom": 0, "magnetic_order": "none"}, "notes_on_the_results": {"notes": ["Within 1.5 eV of the Fermi level the density of states, per eV and atom and averaged over about 0.1 eV, is highest (0.68) at −1.30 eV. Within 1.5 eV of the Fermi level it is lowest (0.33) at +0.80 eV.", "The remaining notes are on the crystal's structure and ground state.", "Learned potentials relaxed some other structures of this formula and put them higher, and DFT didn't calculate them, so one may still be lower."]}, "run_times": {"this_property": ["Our DFT code, r²SCAN single point with density of states (4 atoms, 567 k-points, 3,468-point k-mesh for the density of states): 21 s on 4 vCPUs (Intel Xeon)."]}}